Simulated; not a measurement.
{"formula": "SrNiIrCu", "space_group": "R3m", "property": "relaxed structure and formation energy", "method": {"name": "r²SCAN", "program": "dft", "known_error": "On alloys and other crystals with few anions or none in our tests, it missed measured formation enthalpies by 0.05 eV per atom and volumes by 1.5% on average. Its competing phases and elements may have used any of our builds. Put on one zero, their energies agreed within 0.13 meV per atom in nine of ten, but about one magnetic run in fifty ended in another state."}, "notes": ["A learned potential took the relaxation's first steps, and DFT finished it. No distortion of lower symmetry was looked for, except any that an order of spins or orbitals brings, so the crystal may be unstable against one.", "The values with spin–orbit coupling rest on a further run, with no atom moved. All the others leave it out.", "The hull is built from a list of measured and predicted phases of these elements, in the same method. Most of those were relaxed by a learned potential and then loosely by DFT, which in a few left the potential's cell as it was.", "In our tests the cohesive energies of 22 transition metals missed by 0.4 eV per atom on average, and a compound carries its elements' errors in proportion.", "The states at the Fermi level are averaged over about 0.1 eV.", "Our list of phases has no other structure of this formula, so none was compared."], "values": {"formation_energy_eV_per_atom": -0.146, "energy_above_hull_meV_per_atom": 42, "cohesive_energy_eV_per_atom": 4.51, "band_gap_eV": 0.0, "states_at_fermi_level_per_eV_per_atom": 0.43, "unenhanced_sommerfeld_coefficient_mJ_per_K2_per_mol_of_atoms": 1.02, "density_g_per_cm3": 8.56, "volume_Å3_per_atom": 19.5, "magnetic_order": "none", "formation_energy_with_spin_orbit_eV_per_atom": -0.144, "band_gap_with_spin_orbit_eV": 0.0, "states_at_fermi_level_with_spin_orbit_per_eV_per_atom": 0.46, "dimensions_of_bonding": 3, "is_polar": true, "nearest_neighbours_Å": {"Ni–Ir": 2.43, "Ir–Cu": 2.46, "Sr–Ni": 2.87}, "neighbours": {"Sr": "4 Ni (1 at 2.87 and 3 at 3.31 Å), 4 Cu (1 at 2.91 and 3 at 3.28 Å) and 6 Ir (3 at 3.44 and 3 at 3.61 Å)", "Ni": "3 Ir at 2.43 Å, 3 Cu at 2.51 Å and 4 Sr (1 at 2.87 and 3 at 3.31 Å)", "Ir": "3 Ni at 2.43 Å, 3 Cu at 2.46 Å and 6 Sr (3 at 3.44 and 3 at 3.61 Å) [distorted icosahedron]", "Cu": "3 Ir at 2.46 Å, 3 Ni at 2.51 Å and 4 Sr (1 at 2.91 and 3 at 3.28 Å)"}, "lowest_mixture_of_other_formulas": [{"formula": "SrIr", "space_group": "P6_3/mmc", "share_of_atoms": 0.417, "formation_energy_eV_per_atom": -0.361, "structure_is_by_analogy": true}, {"formula": "SrNiCu12", "space_group": "Fm-3c", "share_of_atoms": 0.292, "formation_energy_eV_per_atom": -0.049, "structure_is_by_analogy": true}, {"formula": "Ni", "share_of_atoms": 0.229}, {"formula": "SrIr2", "space_group": "P4_132", "share_of_atoms": 0.062, "formation_energy_eV_per_atom": -0.379, "structure_is_from": "our own calculations"}], "energy_above_that_mixture_meV_per_atom": 42}, "structure": {"cell": {"a": 4.193, "c": 15.368}, "sites": [["Sr", "3a", 0, 0, 0], ["Ni", "3a", 0, 0, 0.1865], ["Ir", "3a", 0, 0, 0.5077], ["Cu", "3a", 0, 0, 0.811]], "relaxed_in": "r²SCAN", "before_relaxation": {"source": "a calculated one from the Alexandria database", "space_group": "R3m", "cell": {"a": 4.234, "c": 15.45}, "sites": [["Sr", "3a", 0, 0, 0], ["Ni", "3a", 0, 0, 0.1885], ["Ir", "3a", 0, 0, 0.5094], ["Cu", "3a", 0, 0, 0.809]]}}, "notes_on_the_results": {"notes": ["The formation energy is relative to fcc Sr (ferromagnetic in r²SCAN, unlike the real metal; the moments lower that metal by about 8 meV per Sr atom), ferromagnetic fcc Ni, fcc Ir and fcc Cu.", "No lower state came from starting with parallel or opposed spins. The first, coarse run had moments, which died in the relaxation."]}, "run_times": {"relaxation_and_ground_state": ["The learned potential PET-OMat, first guess at the structure, which DFT may not use (4 atoms): 8 s on 4 vCPUs (AMD EPYC).", "r²SCAN single point, 7 runs: from 7 s (4 atoms, 500 k-points, light settings) to 26 s (8 atoms, 392 k-points, spin-polarised, light settings) on 4 vCPUs (AMD EPYC), summing to 87 s.", "r²SCAN single point, 2 runs (8 atoms, spin-polarised, light settings): 16 s (250 k-points) and 20 s (392 k-points) on 16 vCPUs (AMD EPYC).", "r²SCAN relaxation, 3 runs (4 atoms): from 11 s (675 k-points, spin-polarised, 5 steps) to 18 s (3,125 k-points, 4 steps) on 16 vCPUs (AMD EPYC), summing to 44 s.", "r²SCAN single point with band energies (4 atoms, 675 k-points, bands at 264 k-points): 22 s on 4 vCPUs (AMD EPYC).", "r²SCAN single point with density of states (4 atoms, 1,960 k-points): 26 s on 4 vCPUs (AMD EPYC).", "r²SCAN+SOC single point with density of states (4 atoms, 1,960 k-points): 27 s on 16 vCPUs (AMD EPYC).", "Together these used 38 vCPU-minutes."]}}